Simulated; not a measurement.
{"formula": "C6H13NO4", "space_group": "P2/c", "property": "Bader charges", "method": {"name": "r²SCAN+rVV10, with Bader's analysis of the density", "program": "our DFT code", "known_error": "In our tests on over 100 crystals, our DFT code's and VASP's mean charges of an element differed by 0.01 e in the median, and by about 0.3 e at most, in perchlorates, where our DFT code's match a calculation with all the electrons."}, "notes": ["Sites are numbered by element in the order of the structure's list, and are given only where an element's atoms differ by 0.05 e or more.", "A Bader charge is not an oxidation state: in a salt it's usually smaller, and in an alloy it also counts how the atoms share the space.", "Our own script averages the atoms' charges, and gives any maximum of the density on a bond between two like atoms of a non-metal or metalloid to those atoms.", "The remaining notes are on the crystal's structure and ground state.", "Another structure of this formula may hold other molecules, as an isomer does, and then isn't a form of the same compound.", "The gap in r²SCAN+rVV10 is typically 20 to 30% too narrow, by our tests."], "values": {"mean_charges_e": {"C": 0.73, "H": 0.13, "O": -1.26, "N": -1.06}, "charges_of_unlike_sites_e": {"C1": 1.74, "C2": 0.23, "C3": 0.23, "H1": 0.65, "H2": 0.08, "H3": 0.12, "H4": 0.1, "H5": 0.08, "H6": 0.06, "H7": 0.09}, "mean_basin_volumes_Å3": {"C": 7.9, "H": 5.5, "O": 17.4, "N": 7.3}}, "structure": {"cell": {"a": 8.404, "b": 5.45, "c": 10.916, "beta": 123.72}, "sites": [["C", "4g", 0.0456, 0.1003, 0.3336], ["C", "4g", 0.3533, 0.4105, 0.747], ["C", "4g", 0.407, 0.2721, 0.1159], ["H", "2a", 0, 0, 0], ["H", "4g", 0.2523, 0.4721, 0.252], ["H", "4g", 0.2829, 0.3042, 0.6459], ["H", "4g", 0.3096, 0.1475, 0.1204], ["H", "4g", 0.3291, 0.391, 0.0198], ["H", "4g", 0.4266, 0.2904, 0.8427], ["H", "4g", 0.4809, 0.1721, 0.3844], ["O", "4g", 0.0625, 0.0048, 0.1299], ["O", "4g", 0.2058, 0.1896, 0.417], ["N", "2f", 0.5, 0.4304, 0.25]], "relaxed_in": "r²SCAN+rVV10", "starting_structure": "a measured one from the Crystallography Open Database"}, "ground_state": {"method": "r²SCAN+rVV10", "program": "our DFT code", "energy_above_hull_meV_per_atom": 154, "magnetic_order": "none"}, "notes_on_the_results": {"notes": ["The basins leave out 6% of the cell, where the density is under 0.001 electrons per bohr³.", "The remaining notes are on the crystal's structure and ground state.", "Its volume ends 5% smaller than in the measured structure from which it began. The calculation leaves out thermal and zero-point expansion.", "Another structure of this formula, a measured one (COD 2211746) in space group P2/c too but with its atoms arranged differently, lies 44 meV per atom below the crystal."]}, "run_times": {"this_property": ["Our DFT code, r²SCAN+rVV10 single point with Bader charges (48 atoms, 100 k-points): 21 s on 16 vCPUs (AMD EPYC)."]}}